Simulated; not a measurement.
{"series": "Capture at the levels of Zn_Al–H_i in wurtzite AlN", "what_changes": "the charge", "about": "These values are gathered from the members' own records, and the series may have further members that aren't given here. A pair of members is compared in the methods that have both. The methods disagree on it if two put it in opposite orders, each by more than any stated margin, and it's otherwise too close to tell if one is within that margin. Signs are counted likewise. A percentage is null where the mean size is within the margin. Agreement between methods doesn't show that they're right.", "quantities": [{"quantity": "the level above the valence band, in eV", "methods_and_checks": ["DFT, in supercells of 120 to 224 sites, with the screened hybrid HSE06, r²SCAN with 1/ε∞ of exact exchange (DD-r²SCAN), the middle-range hybrid HISS and plain r²SCAN. Each has its own band edges and its own curves, along the line between the two charges' minima. A small v is a vacancy. HSE06's levels passed their lab check, missing 55 measured ones, mostly in Si, Ge and GaN, by 0.13 eV on average (10% of the gap), while HISS's and r²SCAN's failed it. HSE06's differences within a host missed by 0.14 eV, nearly their own mean size, its only three in oxides were about 0.4 eV too shallow, and no gate oxide or silicon nitride was checked."], "members": [{"member": "(+1/0)", "note": "It's outside the gap in r²SCAN.", "HSE06": 0.09, "DD-r²SCAN": 0.53, "HISS": 0.39, "r²SCAN": -0.16}, {"member": "(0/-1)", "note": "-1 is never the stable charge. Its own record has further notes.", "HSE06": 5.21, "DD-r²SCAN": 5.71}, {"member": "(-1/-2)", "note": "-1 is never the stable charge. Its own record has further notes.", "HSE06": 2.87, "DD-r²SCAN": 3.36, "HISS": 3.27, "r²SCAN": 2.35}], "agreement": {"margin": 0.03, "all methods": {"on_each_pair's_order": {"agree": 3, "disagree": 0}}, "DD-r²SCAN against HSE06": {"on_each_member's_sign": {"agree": 3, "disagree": 0}, "on_each_pair's_order": {"agree": 3, "disagree": 0}, "mean_difference": 0.477, "mean_absolute_difference_as_percent_of_the_mean_size": 17.5, "mean_absolute_difference_in_changes_between_members_as_percent_of_their_mean_size": 1.2}, "HISS against HSE06": {"on_each_member's_sign": {"disagree": 0}, "on_each_pair's_order": {"disagree": 0}, "mean_difference": 0.35, "mean_absolute_difference_as_percent_of_the_mean_size": 23.6, "mean_absolute_difference_in_changes_between_members_as_percent_of_their_mean_size": 3.6}, "r²SCAN against HSE06": {"on_each_pair's_order": {"disagree": 0}, "mean_difference": -0.385, "mean_absolute_difference_as_percent_of_the_mean_size": 26.0, "mean_absolute_difference_in_changes_between_members_as_percent_of_their_mean_size": 9.7}}}, {"quantity": "the mean of the two charges' relaxation energies, in eV", "methods_and_checks": ["DFT, in supercells of 120 to 224 sites, with the screened hybrid HSE06, r²SCAN with 1/ε∞ of exact exchange (DD-r²SCAN), the middle-range hybrid HISS and plain r²SCAN. Each has its own band edges and its own curves, along the line between the two charges' minima. A small v is a vacancy. These missed their lab check: 20 in HSE06, mostly in GaN, were too large by 0.17 eV on average (53% of their mean), as an offset and not a factor, though changes within a host were good to 28%."], "members": [{"member": "(+1/0)", "note": "HSE06's and r²SCAN's rest on an extended curve.", "HSE06": 0.53, "DD-r²SCAN": 0.66, "HISS": 0.78, "r²SCAN": 0.37}, {"member": "(0/-1)", "note": "-1 is never the stable charge. Its own record has further notes. HSE06's and DD-r²SCAN's rest on an extended curve."}, {"member": "(-1/-2)", "note": "-1 is never the stable charge. Its own record has further notes.", "HSE06": 1.38, "DD-r²SCAN": 1.49, "HISS": 1.56, "r²SCAN": 1.27}]}, {"quantity": "the classical barrier to capturing an electron, in eV, where the level is in the gap and the curves give one under 2.5", "methods_and_checks": ["DFT, in supercells of 120 to 224 sites, with the screened hybrid HSE06, r²SCAN with 1/ε∞ of exact exchange (DD-r²SCAN), the middle-range hybrid HISS and plain r²SCAN. Each has its own band edges and its own curves, along the line between the two charges' minima. A small v is a vacancy. These missed their lab check: half of 16 in HSE06 were 0.12 to 2.3 eV where the measured activation energy is under 0.09, so a high one doesn't show that the real capture is slow."], "members": [{"member": "(+1/0)", "note": "HSE06's is over 2.5."}, {"member": "(0/-1)", "note": "-1 is never the stable charge. Its own record has further notes. HSE06's and DD-r²SCAN's rest on an extended curve."}, {"member": "(-1/-2)", "note": "-1 is never the stable charge. Its own record has further notes."}]}, {"quantity": "the classical barrier to capturing a hole, in eV, where the level is in the gap and the curves give one under 2.5", "methods_and_checks": ["DFT, in supercells of 120 to 224 sites, with the screened hybrid HSE06, r²SCAN with 1/ε∞ of exact exchange (DD-r²SCAN), the middle-range hybrid HISS and plain r²SCAN. Each has its own band edges and its own curves, along the line between the two charges' minima. A small v is a vacancy. These missed their lab check: half of 16 in HSE06 were 0.12 to 2.3 eV where the measured activation energy is under 0.09, so a high one doesn't show that the real capture is slow."], "members": [{"member": "(+1/0)", "HSE06": 0.09, "DD-r²SCAN": 0.0, "HISS": 0.04}, {"member": "(0/-1)", "note": "-1 is never the stable charge. Its own record has further notes. HSE06's is not found, as the level stops moving."}, {"member": "(-1/-2)", "note": "-1 is never the stable charge. Its own record has further notes. HSE06's, DD-r²SCAN's and HISS's rest on an extended curve."}]}]}